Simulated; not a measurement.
{"formula": "V5Mo4Mn", "space_group": "P4/mmm", "property": "magnetic ground state among collinear orders", "method": {"name": "r²SCAN", "program": "dft", "known_error": "On metals of V to Ni other than oxides and halides in our tests, it told rightly whether a magnet has a net moment or is an antiferromagnet in 82 of 96, made strong magnets' net moments 14% too large on average, and gave moments to 13 of 22 that have no magnetic order. Its competing phases and elements may have used any of our builds. Put on one zero, their energies agreed within 0.13 meV per atom in nine of ten, but about one magnetic run in fifty ended in another state."}, "notes": ["The moments are spins alone, and a site's is that within a sphere whose radius is about 0.4 of its atom's shortest bond.", "A label such as V1 counts that element's sites, in the structure's order.", "The polarisation is averaged over about 0.1 eV.", "Moments that are too large can reverse the polarisation's sign, as they do in iron.", "In our tests r²SCAN made most magnetic metals' net moments too large, a few by over half. A weak moment can be several times too large, and even a large one may not be real."], "caution": "Some of these results are doubtful; see the notes after them.", "structure": {"cell": {"a": 3.05, "c": 15.211}, "sites": [["V", "1a", 0, 0, 0], ["V", "2g", 0, 0, 0.2016], ["V", "2g", 0, 0, 0.4015], ["Mo", "2h", 0.5, 0.5, 0.1007], ["Mo", "2h", 0.5, 0.5, 0.3024], ["Mn", "1d", 0.5, 0.5, 0.5]], "relaxed_in": "r²SCAN", "starting_structure": "a calculated one from the Alexandria database"}, "values": {"magnetic_order": "ferrimagnetic", "kind_of_order_is_decided_in_this_method": true, "net_moment_μB_per_formula_unit": 0.37, "magnetisation_T": 0.031, "site_moments_μB": {"V1": 0.12, "V3": -1.33, "Mo1": -0.08, "Mo2": 0.27, "Mn": 2.89}, "spin_polarisation_at_fermi_level_percent": 5, "list_of_orders": [{"order": "the ground state's order (spins opposed in all of the Mn–V3 pairs at 2.63 Å, none of the Mn–Mn pairs at 3.05 Å and none of the V3–V3 pairs at 12.22 Å)", "energy_meV_per_magnetic_atom": 0}, {"order": "spins opposed in all of the Mn–V3 pairs at 2.63 Å, none of the Mn–Mn pairs at 3.05 Å and all of the V3–V3 pairs at 12.22 Å", "energy_meV_per_magnetic_atom": 0.5}, {"order": "spins opposed in half of the Mn–Mn pairs at 3.05 Å (no moment on V and 2.0 μB on Mn)", "energy_meV_per_magnetic_atom": 143}]}, "ground_state": {"method": "r²SCAN", "program": "dft", "energy_above_hull_meV_per_atom": 22}, "notes_on_the_results": {"notes": ["By their coarse meshes of k-points, the list's energies can be several meV off.", "Spins are opposed in all of the Mn–V3 pairs at 2.63 Å and in none of the V3–V3 pairs at 3.00 Å.", "This is the lowest state found from 13 collinear starts. The list's distances and energies, per magnetic atom, are from rougher runs with fewer k-points, on the structure relaxed from parallel spins. Some spins of a parallel start turned over by themselves, so there is no relaxed parallel state to compare with. The list leaves out further states, from +147 up. The atoms that count as magnetic here are 2/5 of the V and all of the Mn."]}}